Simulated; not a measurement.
{"formula": "LiPtInO4", "space_group": "Imma", "property": "effective masses", "method": {"name": "r²SCAN without spin–orbit coupling or phonons, as the bare bands' conductivity masses, averaged over each edge's carriers at 300 K", "program": "The DFT code and BoltzTraP2 26.3.1", "known_error": "We have no test on the edges of a gap that may lie between d levels, whose masses depend strongly on the functional."}, "notes": ["A carrier's mass is the harmonic mean over directions.", "The distance to the next band is the least at one k-point, among the states within 0.1 eV of the edge.", "Spin–orbit coupling on its heavy atoms can change the masses markedly.", "Coordinates of k are in the reciprocal axes of the conventional cell.", "The remaining notes are on the crystal's structure and ground state.", "The gap of an oxide of Zn, Cd, In or tetravalent Sn in r²SCAN is often half the real one."], "caution": "Some of these results are doubtful; see the notes after them.", "structure": {"cell": {"a": 6.157, "b": 6.366, "c": 8.849}, "sites": [["Li", "4e", 0, 0.25, 0.5984], ["Pt", "4c", 0.25, 0.25, 0.25], ["In", "4a", 0, 0, 0], ["O", "8h", 0, 0.04, 0.2475], ["O", "8i", 0.2357, 0.25, 0.0203]], "relaxed_in": "r²SCAN", "starting_structure": "a calculated one from the Alexandria database"}, "values": {"electron_mass_mₑ": 0.66, "electron_masses_by_direction_mₑ": {"along c": 0.54, "along b": 0.67, "along a": 0.82}, "electron_density_of_states_mass_mₑ": 0.65, "effective_density_of_conduction_states_at_300_K_per_cm3": 1.3e+19, "conduction_bottom_at": "zone-boundary point k = (0, 0, 1)", "distance_to_the_next_conduction_band_eV": 0.67, "hole_mass_mₑ": 2.0, "hole_masses_by_direction_mₑ": {"along b": 1.5, "along c": 1.5, "along a": 5.9}, "hole_density_of_states_mass_mₑ": 2.4, "effective_density_of_valence_states_at_300_K_per_cm3": 9.1e+19, "valence_top_at": "zone-boundary point k = (0, 0, 1)", "distance_to_the_next_valence_band_eV": 0.09}, "ground_state": {"method": "r²SCAN", "program": "dft", "energy_above_hull_meV_per_atom": 47, "magnetic_order": "none"}, "notes_on_the_results": {"notes": ["HSE06 puts the valence top at Γ, so the holes' masses may differ from these."]}, "run_times": {"this_property": ["r²SCAN single point with band energies, 2 runs (14 atoms, 4×4×4 k-mesh): 8 s (bands at 20 k-points) and 9 s (bands at 58 k-points) on 4 vCPUs (AMD EPYC).", "r²SCAN single point with band energies, 4 runs (14 atoms, 4×4×4 k-mesh): from 5 s (bands at 253 k-points) to 7 s (bands at 278 k-points) on 16 vCPUs (AMD EPYC), summing to 23 s.", "BoltzTraP2, band interpolation and Boltzmann transport (14 atoms, 6 bands, 581 irreducible k-points): 25 s on 4 vCPUs (AMD EPYC).", "Together these used 8.9 vCPU-minutes."]}}